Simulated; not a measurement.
{"formula": "BaTeO3", "space_group": "P2_1/m", "property": "surface energy and band edges", "of": {"face": "(0 0 1)", "termination": "O, with Te at 0.25 Å beneath it as cut"}, "method": {"name": "r²SCAN on a slab, with HSE06 for the band edges that are marked so", "program": "dft", "known_error": "In our tests on ten faces, ionisation energies were on average 0.4 eV off in HSE06 and 0.8 in r²SCAN, and up to 1.1 and 1.7 too low (MgO), and seven faces' affinities 0.3 and 0.4 eV off on average, and up to 0.9 and 1.2; the surface energy is untested."}, "notes": ["The cut breaks 7.3 Ba–O (2.95 Å) bonds per nm², for the two new faces together.", "The slab is bare and stoichiometric. A learned potential (PET-OMat) chose its cut and starting positions, from which r²SCAN relaxed it, with its middle held. A reconstruction may have been missed.", "The values leave out spin–orbit coupling.", "The remaining notes are on the crystal's structure and ground state.", "The gap in r²SCAN is typically 20 to 30% too narrow, by our tests."], "values": {"surface_energy_J_per_m2": 0.21, "ionisation_energy_eV": 5.32, "electron_affinity_eV": 2.17, "ionisation_energy_hse06_eV": 5.79, "electron_affinity_hse06_eV": 1.9, "gap_at_face_eV": 3.15, "tensile_surface_stress_averaged_over_directions_N_per_m": 0.8, "outer_atoms_move_out_from_slab_middle_A": {"O": -0.28}}, "structure": {"cell": {"a": 4.638, "b": 5.937, "c": 7.102, "beta": 106.33}, "sites": [["Ba", "2e", 0.1608, 0.25, 0.3107], ["Te", "2e", 0.4292, 0.25, 0.8505], ["O", "2e", 0.8453, 0.25, 0.8872], ["O", "4f", 0.3223, 0.0123, 0.672]], "relaxed_in": "r²SCAN", "starting_structure": "a measured one from the Crystallography Open Database", "slab": {"atoms": 30, "thickness_A": 20.4, "surface_cell": {"a": 4.64, "b": 5.94, "gamma": 90.0}}}, "ground_state": {"method": "r²SCAN", "program": "dft", "energy_above_hull_meV_per_atom": 0, "magnetic_order": "none"}, "run_times": {"this_property": ["The learned potential PET-OMat, first guess at the structure, which DFT may not use (10 atoms): 9 s on 4 vCPUs (AMD EPYC).", "The learned potential PET-OMat, screening and relaxations of candidate slabs, 3 runs (at most 128 atoms): from 47 s (1 face) to 5.0 min (15 faces) on 16 vCPUs, summing to 6.6 min.", "r²SCAN relaxation in a fixed cell, 2 runs (cell with vacuum): 41 s (20 atoms, 12 k-points, 5 steps) and 63 s (30 atoms, 8 k-points, 7 steps) on 4 vCPUs (Intel Xeon).", "r²SCAN relaxation in a fixed cell, 3 runs (cell with vacuum): from 12 s (30 atoms, 12 k-points, 4 steps) to 33 s (50 atoms, 8 k-points, 8 steps) on 16 vCPUs (AMD EPYC), summing to 72 s.", "r²SCAN relaxation in a fixed cell (30 atoms, 12 k-points, cell with vacuum, 7 steps): 4 s on one H100 GPU.", "r²SCAN single point, 8 runs: from 5 s (10 atoms, 75 k-points) to 65 s (30 atoms, 6 k-points, cell with vacuum) on 4 vCPUs, summing to 3.9 min.", "r²SCAN single point, 4 runs (cell with vacuum): from 10 s (30 atoms, 15 k-points) to 25 s (50 atoms, 15 k-points) on 16 vCPUs (AMD EPYC), summing to 69 s.", "r²SCAN single point with band energies, 3 runs (cell with vacuum): from 25 s (30 atoms, 20 k-points, bands at 28 k-points) to 41 s (50 atoms, 15 k-points, bands at 22 k-points) on 16 vCPUs (AMD EPYC), summing to 91 s.", "r²SCAN single point with band energies, 2 runs (10 atoms, bands at 1 k-point): 9 s (36 k-points) and 10 s (40 k-points) on 4 vCPUs (AMD EPYC).", "HSE06 single point with band energies (10 atoms, 36 k-points, bands at 4 k-points): 8 s on 16 vCPUs (AMD EPYC 9R45).", "HSE06 single point, 3 runs (cell with vacuum): from 2.1 min (20 atoms, 9 k-points) to 6.0 min (30 atoms, 6 k-points) on 16 vCPUs (AMD EPYC), summing to 12 min.", "Together these used 6.4 vCPU-hours and 4 s of an H100.", "These runs were for 3 cuts of its faces together."]}}